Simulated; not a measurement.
{"formula": "Rb3Sr2UO6", "space_group": "C2/m", "property": "band gap", "method": {"name": "HSE06, without phonons or spin–orbit coupling", "program": "dft", "known_error": "We have no test on such magnets, and in our tests on four magnetic dioxides of actinides HSE06 missed the measured gap by 0.3 eV on average."}, "notes": ["Spin–orbit coupling, which is left out, splits a partly filled f shell, and may change this gap markedly.", "The remaining notes are on the crystal's structure and ground state.", "The ground state's moments on uranium are the spins alone, without the orbital moments that spin–orbit coupling brings. The real moments on uranium, and their order, may be quite different, or they may vanish.", "r²SCAN+U can choose the wrong magnetic order, or give one to a crystal that really has none."], "caution": "The crystal's structure or ground state is in some doubt; see the notes after the results.", "structure": {"cell": {"a": 6.329, "b": 10.949, "c": 6.827, "beta": 107.98}, "sites": [["Rb", "2a", 0, 0, 0], ["Rb", "4g", 0, 0.3303, 0], ["Sr", "4h", 0, 0.1665, 0.5], ["U", "2d", 0, 0.5, 0.5], ["O", "4i", 0.2712, 0, 0.6842], ["O", "8j", 0.2065, 0.3546, 0.6827]], "relaxed_in": "r²SCAN+U (U = 1 eV on uranium)", "starting_structure": "a calculated one from the Alexandria database"}, "values": {"band_gap_eV": 3.66, "gap_type": "direct", "valence_top_at": "Γ", "conduction_bottom_at": "Γ", "least_direct_gap_eV": 3.66, "band_gap_with_spin_orbit_eV": null, "sizes_of_the_largest_moments_within_atomic_spheres_μB": {"U": 0.9}}, "ground_state": {"method": "r²SCAN+U", "program": "dft", "energy_above_hull_meV_per_atom": 0, "band_gap_eV": 2.6, "band_gap_with_spin_orbit_eV": 2.39, "magnetic_order": "ferromagnetic", "kind_of_order_is_decided_in_this_method": false}, "notes_on_the_results": {"notes": ["Both edges belong to the majority spin.", "HSE06 with spin–orbit coupling isn't set up here for magnets. The change that the coupling makes in r²SCAN+U would leave a gap of 3.45 eV, but what it does to this partly filled shell there needn't hold in HSE06.", "The remaining notes are on the crystal's structure and ground state.", "The magnetic order is undecided, since the lowest states are too close to rank with confidence.", "The gap depends on the order: in r²SCAN+U and on the same k-points, another state, with opposed spins and no net moment, has a gap that is 0.07 eV wider."]}, "run_times": {"this_property": ["HSE06 single point with band energies, 2 runs (12 atoms, 36 k-points, bands at 5 k-points, spin-polarised): 2.0 to 2.2 min each on 16 vCPUs (AMD EPYC).", "PBEsol+U single point, 2 runs (12 atoms, 18 k-points, spin-polarised): 14 to 19 s each on 4 vCPUs (Intel Xeon).", "PBEsol+U search for the lowest filling of the orbitals (12 atoms, 18 k-points, spin-polarised, light settings): 79 s on 4 vCPUs (Intel Xeon).", "Together these used 75 vCPU-minutes."]}}